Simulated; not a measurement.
{"formula": "La3GaO6", "space_group": "Cmc2_1", "property": "Seebeck coefficient against doping and temperature", "of": {"carriers": "holes"}, "method": {"name": "Boltzmann equation at a constant relaxation time, on HSE06's bands with spin–orbit coupling, as our own script fitted them to its levels and r²SCAN's", "program": "The DFT code and BoltzTraP2 26.3.1"}, "notes": ["BoltzTraP2 interpolated the bands from 112 k-points that symmetry leaves distinct, and misses further points near the edges by about 2 meV.", "Each mass is that of one parabolic band with as many holes and the same conductivity or Seebeck coefficient.", "The values without an axis are for grains of all orientations side by side.", "While one sign of carrier conducts, the coefficient depends on how the relaxation time changes with energy, and not on its length. The second set of values has scattering in proportion to the density of states, which in doped crystals missed measurements by more, nearly always falling short, and sometimes had the wrong sign.", "Doping only moves the Fermi level in the static crystal's bands, which is crude at 10²¹ per cm³. Phonon drag and polarons are left out, and whether the crystal can be so doped or so heated isn't calculated.", "The remaining notes are on the crystal's structure and ground state.", "The gap in r²SCAN is typically 20 to 30% too narrow, by our tests."], "caution": "Some of these results are doubtful; see the notes after them.", "structure": {"cell": {"a": 9.404, "b": 11.829, "c": 5.684}, "sites": [["La", "4a", 0, 0.1053, 0], ["La", "8b", 0.1937, 0.3929, 0.0375], ["Ga", "4a", 0, 0.3085, 0.5752], ["O", "4a", 0, 0.286, 0.2537], ["O", "4a", 0, 0.4547, 0.6992], ["O", "8b", 0.1516, 0.2402, 0.7365], ["O", "8b", 0.159, 0.0114, 0.2719]], "relaxed_in": "r²SCAN", "starting_structure": "a calculated one from the Materials Project"}, "values": {"net_doping_per_cm3": [1e+18, 1e+19, 1e+20, 1e+21], "seebeck_coefficient_microvolt_per_K": {"300 K": [698, 499, 301, 109], "600 K": [765, 567, 369, 174], "900 K": [812, 614, 416, 221]}, "seebeck_coefficient_with_scattering_by_density_of_states_microvolt_per_K": {"300 K": [669, 471, 274, 82], "600 K": [730, 531, 333, 134], "900 K": [772, 573, 375, 177]}, "seebeck_coefficient_by_axis_microvolt_per_K": {"a": {"300 K": [731, 533, 335, 140], "600 K": [810, 611, 414, 221], "900 K": [861, 662, 464, 270]}, "b": {"300 K": [667, 469, 271, 86], "600 K": [764, 565, 368, 185], "900 K": [834, 636, 439, 250]}, "c": {"300 K": [698, 500, 302, 107], "600 K": [756, 558, 360, 162], "900 K": [795, 597, 398, 201]}}, "conductivity_over_relaxation_time_1e18_per_ohm_m_s": {"300 K": [0.007, 0.07, 0.69, 5.8], "600 K": [0.0045, 0.045, 0.44, 3.8], "900 K": [0.003, 0.03, 0.3, 2.7]}, "conductivity_over_relaxation_time_by_axis_1e18_per_ohm_m_s": {"a": {"300 K": [0.0023, 0.023, 0.23, 2.3], "600 K": [0.002, 0.02, 0.2, 1.9], "900 K": [0.0017, 0.017, 0.17, 1.6]}, "b": {"300 K": [0.0031, 0.031, 0.29, 2.0], "600 K": [0.0017, 0.017, 0.17, 1.4], "900 K": [0.0012, 0.012, 0.12, 1.1]}, "c": {"300 K": [0.016, 0.16, 1.6, 13], "600 K": [0.0098, 0.098, 0.97, 8.3], "900 K": [0.0062, 0.062, 0.62, 5.5]}}, "fermi_level_below_the_valence_band_top_eV": {"300 K": [-0.16, -0.1, -0.04, 0.04], "600 K": [-0.37, -0.25, -0.13, 0.0], "900 K": [-0.61, -0.43, -0.25, -0.06]}, "conductivity_mass_in_electron_masses": {"300 K": [4.0, 4.0, 4.1, 4.9], "600 K": [6.3, 6.3, 6.4, 7.3], "900 K": [9.2, 9.3, 9.4, 10]}, "seebeck_mass_in_electron_masses": {"300 K": [4.9, 4.9, 4.8, 4.0], "600 K": [4.1, 4.1, 4.1, 3.8], "900 K": [3.9, 3.9, 3.9, 3.8]}, "highest_power_factor_over_relaxation_time_1e10_W_per_m_K2_s": {"300 K": 8.8, "600 K": 12, "900 K": 13}, "doping_at_that_power_factor_per_cm3": {"300 K": 4e+20, "600 K": 8e+20, "900 K": 1e+21}, "seebeck_coefficient_at_that_power_factor_microvolt_per_K": {"300 K": 181, "600 K": 190, "900 K": 221}, "gap_of_these_bands_eV": 5.47}, "ground_state": {"method": "r²SCAN", "program": "dft", "energy_above_hull_meV_per_atom": 0, "magnetic_order": "none"}, "notes_on_the_results": {"notes": ["The bands are r²SCAN's, corrected by a fit to HSE06's own levels at 38 k-points. Near the edges the fit misses a point that is left out of it by about 5 meV, on average.", "The bands have a gap of 5.47 eV, against a gap of 4.44 eV in r²SCAN with spin–orbit coupling. HSE06 places f bands only roughly, so these results would be unreliable if the narrow f bands of La lay near a band edge, which this calculation doesn't tell.", "Within 0.3 eV of their top, the valence bands have maxima at the zone-boundary point k = (0.5, 0.5, 0) (one valley, with one spin), at the zone-boundary point k = (0.5, 0.5, 0) (2 valleys, with one spin, 0.01 eV lower), at the zone-boundary point k = (0, 1, 0) (one valley, with one spin, 0.01 eV lower), at a point near k = (0.52, 0.19, 0) (2 valleys, with one spin, 0.08 eV lower) and further off at other points. Here k is in the reciprocal axes of the conventional cell. Valleys with a barrier of under 15 meV between them count as one. Where the coupling parts the spins, a valley that is named for a point may lie beside it.", "The highest power factor is sought among the dopings of 10¹⁷ to 10²¹ per cm³ that give the coefficient the carriers' own sign, and leave the Fermi level within 0.5 eV of the gap. At 900 K it is still rising at one of those limits."], "on_the_method": {"known_error": "In our only tests with gaps over 1 eV in r²SCAN, on three oxides and TiCoSb, whose gaps reach 2.2 eV, it fell short of all 14 measured coefficients, typically by a third."}}, "run_times": {"this_property": ["r²SCAN+SOC single point with band energies, 6 runs (20 atoms, 32 k-points): from 25 s (bands at 8 k-points) to 73 s (bands at 43 k-points) on 16 vCPUs (AMD EPYC), summing to 4.7 min.", "Gaussian-process model of a hybrid's correction to the bands, 3 runs: 2 to 4 s each on 4 vCPUs (Intel Xeon), summing to 8 s.", "HSE06+SOC single point with band energies, 5 runs (20 atoms, 3×3×3 k-mesh, bands at 6 k-points, light settings): 3.1 to 3.8 min each on 32 vCPUs (AMD EPYC), summing to 17 min.", "BoltzTraP2, band interpolation and Boltzmann transport (20 atoms, 46 bands, 112 irreducible k-points): 12 s on 4 vCPUs (Intel Xeon).", "BoltzTraP2, band interpolation and search for valleys (20 atoms, 46 bands, 112 irreducible k-points): 3 s on 4 vCPUs (Intel Xeon).", "Together these used 10 vCPU-hours."]}}